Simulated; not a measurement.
{"formula": "Pt4CuZn5", "space_group": "P4/mmm", "property": "relaxed structure and formation energy", "method": {"name": "r²SCAN", "program": "our DFT code", "known_error": "On alloys and other crystals with few anions or none in our tests, it missed measured formation enthalpies by 0.05 eV per atom and volumes by 1.5% on average. Its competing phases and elements may have used any of our builds. Put on one zero, their energies agreed within 0.13 meV per atom in nine of ten, but about one magnetic run in fifty ended in another state."}, "notes": ["A learned potential took the relaxation's first steps, and DFT finished it. No distortion of lower symmetry was looked for, except any that an order of spins or orbitals brings, so the crystal may be unstable against one.", "The values with spin–orbit coupling rest on a further run, with no atom moved. All the others leave it out. In our tests on six compounds, our DFT code and VASP differed by 0.01 eV per atom on average in the coupling's effect on the formation energy.", "The hull is built from a list of measured and predicted phases of these elements, in the same method. Most of those were relaxed by a learned potential and then loosely by DFT, which in a few left the potential's cell as it was.", "In our tests the cohesive energies of 22 transition metals missed by 0.4 eV per atom on average, and a compound carries its elements' errors in proportion.", "The states at the Fermi level are averaged over about 0.1 eV.", "A label such as Pt1 counts that element's sites, in the structure's order.", "The formation energy is relative to fcc Pt, fcc Cu and hcp Zn.", "Our list of phases has no other structure of this formula, so none was compared."], "structure": {"cell": {"a": 2.862, "c": 16.896}, "sites": [["Pt", "2g", 0, 0, 0.1925], ["Pt", "2g", 0, 0, 0.3975], ["Cu", "1a", 0, 0, 0], ["Zn", "1d", 0.5, 0.5, 0.5], ["Zn", "2h", 0.5, 0.5, 0.0922], ["Zn", "2h", 0.5, 0.5, 0.2956]], "relaxed_in": "r²SCAN", "before_relaxation": {"source": "a calculated one from the Alexandria database", "space_group": "P4/mmm", "cell": {"a": 2.875, "c": 17.387}, "sites": [["Pt", "2g", 0, 0, 0.1929], ["Pt", "2g", 0, 0, 0.3977], ["Cu", "1a", 0, 0, 0], ["Zn", "1d", 0.5, 0.5, 0.5], ["Zn", "2h", 0.5, 0.5, 0.093], ["Zn", "2h", 0.5, 0.5, 0.296]]}}, "values": {"formation_energy_eV_per_atom": -0.514, "energy_above_hull_meV_per_atom": 26, "cohesive_energy_eV_per_atom": 3.91, "band_gap_eV": 0.0, "states_at_fermi_level_per_eV_per_atom": 0.24, "unenhanced_sommerfeld_coefficient_mJ_per_K2_per_mol_of_atoms": 0.57, "density_g_per_cm3": 14.05, "volume_Å3_per_atom": 13.84, "magnetic_order": "none", "formation_energy_with_spin_orbit_eV_per_atom": -0.488, "band_gap_with_spin_orbit_eV": 0.0, "states_at_fermi_level_with_spin_orbit_per_eV_per_atom": 0.24, "dimensions_of_bonding": 3, "is_polar": false, "nearest_neighbours_Å": {"Cu–Zn": 2.55, "Pt–Zn": 2.64}, "neighbours": {"Pt1": "8 Zn (4 at 2.64 and 4 at 2.67 Å) and 4 Pt at 2.86 Å", "Pt2": "8 Zn at 2.66 Å and 4 Pt at 2.86 Å [cuboctahedron]", "Cu": "8 Zn at 2.55 Å and 4 Cu at 2.86 Å", "Zn1": "8 Pt at 2.66 Å and 4 Zn at 2.86 Å [cuboctahedron]", "Zn2": "4 Cu at 2.55 Å, 4 Pt at 2.64 Å and 4 Zn at 2.86 Å", "Zn3": "8 Pt (4 at 2.66 and 4 at 2.67 Å) and 4 Zn at 2.86 Å [cuboctahedron]"}, "shortest_distances_of_other_pairs_Å": {"Pt–Cu": 3.25}, "lowest_mixture_of_other_formulas": [{"formula": "PtZn", "space_group": "P4/mmm", "share_of_atoms": 0.6, "formation_energy_eV_per_atom": -0.632, "structure_is_from": "the Materials Project"}, {"formula": "PtCuZn2", "space_group": "I4/mmm", "share_of_atoms": 0.4, "formation_energy_eV_per_atom": -0.401, "structure_is_from": "Alexandria"}], "energy_above_that_mixture_meV_per_atom": 26}, "notes_on_the_results": {"notes": ["No lower state came from starting with parallel spins."]}, "run_times": {"relaxation_and_ground_state": ["The learned potential PET-MAD, first guess at the structure, which DFT may not use (10 atoms): 11 s on 4 vCPUs (AMD EPYC).", "Our DFT code, r²SCAN single point, 5 runs (10 atoms): from 10 s (64 k-points, spin-polarised) to 20 s (576 k-points) on 4 vCPUs (AMD EPYC), summing to 73 s.", "Our DFT code, r²SCAN relaxation, 2 runs (10 atoms): 9 s (324 k-points, 5 steps) and 14 s (576 k-points, 6 steps) on 16 vCPUs (AMD EPYC).", "Our DFT code, r²SCAN single point with band energies (10 atoms, 392 k-points, bands at 175 k-points): 12 s on 16 vCPUs (AMD EPYC).", "Our DFT code, r²SCAN single point with density of states (10 atoms, 162 k-points, 1,296-point k-mesh for the density of states): 19 s on 4 vCPUs (AMD EPYC).", "Our DFT code, r²SCAN+SOC single point with density of states (10 atoms, 162 k-points, 1,296-point k-mesh for the density of states): 28 s on 16 vCPUs (AMD EPYC).", "Together these used 24 vCPU-minutes."]}}